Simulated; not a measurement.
{"formula": "Ti5CuSb2", "space_group": "I4/mcm", "property": "thermal expansion", "method": {"name": "the quasi-harmonic approximation to first order (Grüneisen's relation), by finite displacements in r²SCAN", "program": "The DFT code for the forces and stresses, with our own scripts for the phonons and their sums", "known_error": "In our test of r²SCAN on 24 metals, mostly elements, the mean coefficient near 300 K was typically 10% from the measured one, and nine in ten were within 27%, while along an axis r²SCAN and PBEsol differed by up to 7 × 10⁻⁶/K in seven metals, and by 17 in a layered one."}, "notes": ["The phonons are frozen waves at one special wavevector, in a supercell of 32 atoms, with the crystal pulled and pushed by up to 0.8%.", "The modes and the stiffness are kept as at 0 K, so above 300 K a real crystal's coefficient usually rises further than these do.", "The full quasi-harmonic approximation, which lets the crystal soften as it swells, is no surer than the first order. Here the full approximation takes each frequency as a straight line in the strain. In our test on seven cubic crystals, a fifth to a third of its rise over the first-order value came from that simplification.", "In our test, a finer set of wavevectors typically moved the Grüneisen parameter of a group of modes by under 0.1, but by up to 0.4, and its mean frequency by up to 6%.", "The listed modes are at the volume of 0 K, and their Grüneisen parameters are for pressure from all sides. A single mode's is less sure than a group's, above all at a low frequency.", "In a metal the axes are much less sure than their mean.", "Left out are defects, melting and other changes of phase, and any anharmonicity beyond the modes' shift with strain.", "The spins are held in their order of 0 K at every temperature, so the change of volume as that order is lost, as in Invar, is left out too, as is their heat capacity.", "In our test the first-order coefficient in plain r²SCAN was 15% too low for Ti, and 11% for Cu.", "Heat's excitation of an ion's low-lying d or f levels isn't calculated, so where such levels are unequally filled the axes can be far off.", "In our test of r²SCAN on magnetic metals, the mean coefficient was 1% too high for Fe, 18% too high for Co, 19% too low for Ni (against values from memory), and 2.4 times the measured one for Cr, which is near its Néel point.", "A mean coefficient is over the directions, and at one temperature unless a range is named. The bulk moduli are Reuss's bound. Those at 0 and 300 K are the static lattice's at those temperatures' volumes, so they have only the softening that comes from swelling. The modes are grouped by frequency, and their Grüneisen parameters are weighted by heat capacity. Those, the thermal pressures and any compliances are at the volume of 0 K with zero-point motion, and the mean coefficient is the thermal pressure over three times the modulus there.", "Wavevectors q are in the reciprocal axes of the conventional cell. After ≡ comes the shortest equivalent one.", "The values leave out spin–orbit coupling."], "caution": "The crystal's structure or ground state is in some doubt; see the notes after the results.", "values": {"mean_linear_expansion_at_300_K_1e-6_per_K": 11.6, "expansion_by_axis_at_300_K_1e-6_per_K": {"a": 11.3, "b": 11.3, "c": 12.3}, "thermal_pressure_by_axis_at_300_K_MPa_per_K": {"a": 4.3, "b": 4.3, "c": 3.9}, "compliances_at_0_K_per_TPa": {"S11 + S12": 3.96, "S13": -1.44, "S33": 6.31}, "mean_linear_expansion_by_temperature_1e-6_per_K": {"100 K": 7.4, "200 K": 10.7, "300 K": 11.6, "400 K": 12.0, "500 K": 12.2, "700 K": 12.4, "1000 K": 12.5, "1300 K": 12.6}, "mean_linear_expansion_from_300_to_1000_K_1e-6_per_K": 12.3, "fully_quasi_harmonic_expansion_at_300_K_1e-6_per_K": 12.4, "mean_gruneisen_parameter_at_300_K": 1.81, "mean_frequency_by_third_of_the_modes_cm-1": {"lowest": 102, "middle": 176, "highest": 255}, "gruneisen_parameter_by_third_of_the_modes": {"lowest": 1.6, "middle": 2.2, "highest": 1.8}, "part_of_mean_expansion_by_third_of_the_modes_1e-6_per_K": {"lowest": 3.6, "middle": 4.6, "highest": 3.4}, "thermal_pressure_at_300_K_MPa_per_K": 4.1, "zero_point_swelling_percent_of_volume": 0.48, "volume_at_300_K_Å3_per_atom": 17.59, "density_at_300_K_g_per_cm3": 6.45, "static_bulk_modulus_GPa": 120, "bulk_modulus_at_0_K_GPa": 118, "bulk_modulus_at_300_K_GPa": 115, "heat_capacity_at_constant_pressure_at_300_K_J_per_K_mol_atoms": 24.4, "specific_heat_at_300_K_J_per_g_K": 0.357, "electrons_part_of_heat_capacity_J_per_K_mol_atoms": 0.6, "calculated_wavevectors": [{"at": "q = (0, 0, 1) ≡ (1, 0, 0)", "modes_as_cm-1_and_gruneisen_parameter": [[67, 1.2], [67, 0.3], [73, 1.1], [73, 1.1], [81, 2.3], [81, 2.3], [90, 1.1], [90, 1.1], [93, 1.9], [110, 1.7], [123, 1.5], [133, 2.1], [133, 2.1], [136, 2.2], [136, 2.2], [138, 2.0], [148, 2.3], [157, 2.1], [157, 2.1], [160, 2.2], [163, 1.8], [163, 1.8], [163, 2.5], [163, 1.8], [170, 1.86], [173, 3.38], [178, 1.22], [195, 1.79], [206, 1.14], [206, 2.67], [206, 2.67], [209, 3.21], [215, 2.17], [215, 2.17], [235, 1.65], [235, 1.65], [235, 2.41], [236, 1.94], [249, 1.5], [249, 1.5], [252, 1.41], [252, 1.41], [260, 1.68], [267, 1.75], [274, 1.61], [283, 1.79], [283, 1.79], [336, 1.5]]}]}, "structure": {"cell": {"a": 10.418, "c": 5.123}, "sites": [["Ti", "4b", 0, 0.5, 0.25], ["Ti", "16k", 0.0735, 0.2135, 0], ["Cu", "4a", 0, 0, 0.25], ["Sb", "8h", 0.1641, 0.6641, 0]], "relaxed_in": "r²SCAN", "starting_structure": "a calculated one from the Materials Project"}, "ground_state": {"method": "r²SCAN", "program": "dft", "energy_above_hull_meV_per_atom": 17, "magnetic_order": "antiferromagnetic"}, "notes_on_the_results": {"notes": ["The wavevectors were chosen by the learned potential PET-OMat, which gives 11.1 × 10⁻⁶/K for the mean coefficient at 300 K, on a structure that the potential relaxed and DFT didn't. To judge by it, this set may miss the mean coefficient by 0.1 × 10⁻⁶/K, and an axis by 1.5.", "No mode at these wavevectors has a negative Grüneisen parameter.", "In DFT the crystal has no imaginary mode at the wavevectors that were calculated for these numbers, near the volume that zero-point motion gives it. The electrons are smeared by 0.25 eV, which can hide an instability that comes from states near the Fermi level. The crystal is stable throughout the zone in the learned potential PET-OMat, on a structure that the potential relaxed and DFT didn't.", "A separate calculation of its harmonic spectrum, by frozen waves, found no imaginary mode at its own wavevectors.", "The remaining notes are on the crystal's structure and ground state.", "DFT often gives a metal weak moments that the real one lacks, so this one's may not be real."]}, "run_times": {"this_property": ["The learned potential PET-OMat, relaxation, and quasi-harmonic phonons in supercells (16-atom unit cell): 2.0 min on 4 vCPUs (AMD EPYC).", "r²SCAN single point, 36 runs (32 atoms, spin-polarised): from 51 s (72 k-points) to 7.2 min (60 k-points) on 16 vCPUs (Intel Xeon), summing to 1.8 h.", "Together these used 29 vCPU-hours."]}}